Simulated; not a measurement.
{"formula": "Ba3Rh7Zn2", "space_group": "R-3m", "property": "electric field gradients and quadrupole couplings", "method": {"name": "r²SCAN", "program": "dft", "known_error": "In our tests on 74 crystals, 83 quadrupole couplings of various elements lay typically 10% from the measured ones, and within 25% four times in five, though small ones can be far off."}, "notes": ["The gradients are for atoms at rest. Vzz is the tensor's principal value of largest size. A coupling is the size of eQVzz/h, for the isotope's tabulated quadrupole moment Q (Stone, IAEA, INDC(NDS)-0833, 2021). A site's number counts its element's sites in the structure's order."], "structure": {"cell": {"a": 5.589, "c": 25.333}, "sites": [["Ba", "3a", 0, 0, 0], ["Ba", "6c", 0, 0, 0.1394], ["Rh", "3b", 0, 0, 0.5], ["Rh", "18h", 0.1652, 0.8348, 0.253], ["Zn", "6c", 0, 0, 0.3348]], "relaxed_in": "r²SCAN", "starting_structure": "a calculated one from the Alexandria database"}, "values": {"sites": {"Ba1": {"Vzz_1e21_V_per_m2": 12.7, "asymmetry": 0.0, "isotope": "137Ba", "quadrupole_coupling_size_MHz": 72.4, "highest_NQR_line_MHz": 36.2}, "Ba2": {"Vzz_1e21_V_per_m2": 1.75, "asymmetry": 0.0, "isotope": "137Ba", "quadrupole_coupling_size_MHz": 9.96, "highest_NQR_line_MHz": 4.98}, "Rh1": {"Vzz_1e21_V_per_m2": -1.85, "asymmetry": 0.0}, "Rh2": {"Vzz_1e21_V_per_m2": -5.95, "asymmetry": 0.03}, "Zn": {"Vzz_1e21_V_per_m2": -8.17, "asymmetry": 0.0, "Vzz_axis": "along c", "isotope": "67Zn", "quadrupole_coupling_size_MHz": 24.1, "highest_NQR_line_MHz": 7.23}}}, "ground_state": {"method": "r²SCAN", "program": "dft", "energy_above_hull_meV_per_atom": 23, "magnetic_order": "none"}, "notes_on_the_results": {"notes": ["At Ba1, Ba2, Rh1 and Rh2, a coarser mesh of k-points may change the gradient by up to a quarter, or by 0.04 × 10²¹ V/m² where it is small."]}, "run_times": {"this_property": ["r²SCAN single point with electric field gradients (12 atoms, 864 k-points): 27 s on 16 vCPUs (Intel Xeon).", "r²SCAN single point with electric field gradients (12 atoms, 392 k-points): 48 s on 4 vCPUs (Intel Xeon).", "Together these used 10 vCPU-minutes."]}}